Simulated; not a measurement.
{"molecule": "MoCl2(PMe3)", "what": "How dichloro(trimethylphosphine)molybdenum ionises, takes up an electron and breaks into ions, in the gas", "formula": "C3H9Cl2MoP", "ligands": {"PMe3": "trimethylphosphine"}, "about": "Each species is calculated as one molecule in vacuum, in its lowest form found. Molecules are chosen to fill series, and some have never been made.", "series": ["The ions of MCl2(PMe3), in the gas", "The ions of MoCl2L (L neutral), in the gas", "The ions of MoClₙ(PMe3), in the gas", "The ions of MoCl2(PMe3)ₙ, in the gas", "Ions by the loss of Cl from MCl2(PMe3), in the gas", "Ions by the loss of Cl from MoCl2L (L neutral), in the gas", "Ions by the loss of Cl from MoClₙ(PMe3), in the gas", "Ions by the loss of Cl from MoCl2(PMe3)ₙ, in the gas", "Ions by the loss of PMe3 from MCl2(PMe3), in the gas", "Ions by the loss of L from MoCl2L (L neutral), in the gas", "Ions by the loss of PMe3 from MoClₙ(PMe3), in the gas"], "method": {"program": "PySCF 2.15.1, with density fitting. Our own code converges most of its orbitals, by direct minimisation, moves the atoms, and does some of its sums in a faster order.", "structures": "Relaxed in ωB97X-D3(BJ) and def2-TZVP (def2-SVP on C and H past 12 atoms), with core potentials beyond Kr, and with diffuse s and p functions for an anion. Differences of its forces gave the harmonic vibrations. Hirshfeld's charges and spins rest on spherical, spin-restricted Hartree–Fock atoms in their ground configurations, with fractional fillings.", "search": "A neutral's shapes, conformers and spins were searched with the learned potential OrbMol-v2, and then with DFT. Each ion was relaxed in its likely spins, first in def2-SVP, from the neutral's structure, from forms that the potential proposed and, with up to 8 atoms, from stretched and bent ones. It's the lowest form that any start reached, even if its bonds changed. Other isomers weren't searched for, and may lie lower.", "energies": "Differences of single points on those structures, with all electrons and scalar relativity (X2C), in x2c-TZVPPall with diffuse s, p and d functions (on H, x2c-TZVPall with a diffuse s). Each electronic state is the lowest found in ωB97X-D3(BJ), and the other methods start from it. Open shells are unrestricted, and so is a singlet where that was found to lower it. The main method is ωB97M-V, whose VV10 term is added after convergence, and B2GP-PLYP is a double hybrid. Each species has the spin that is lowest in ωB97M-V, unless all three other functionals put another lower. PBE0, and r²SCAN more so, tend to spread a hole or an extra electron too widely, which makes such ions too stable. An anion counts only if it holds its electron, in ωB97M-V and at its own structure, since the energy of one that doesn't depends on the basis.", "CCSD(T)": "On BHandHLYP's determinant of the same state, in x2c-QZVPPall with diffuse s to f functions (on H, x2c-TZVPPall with diffuse s and p). The empty orbitals are cut to the natural ones with fillings over about 10⁻⁴, and MP2 adds the rest. The valence is correlated, with the outer core of groups 1 to 12 and the filled d shell of groups 13 and 14. It isn't extrapolated to a complete basis.", "shared_terms": "Every method's value includes the same spin–orbit shift, from two-component X2C with Boettger's screening, in a split-valence basis, with 30% exact and 70% non-collinear Slater exchange, whose spin part is scaled where a transition metal's spin would otherwise change. In tests that scaling itself lowered a state by up to 0.14 eV (2% of an ionisation energy), and which states had it isn't recorded. The shift can also miss much of a degenerate level's lowering, which matters most in small radicals of heavy metals. Adiabatic values and thresholds are for 0 K, with the same unscaled zero-point energies. Vertical ones have none. An affinity is positive where the anion lies below the neutral.", "neutrals_whose_search_was_refined_in_PBE0-D3(BJ)_in_dft": ["MoCl2", "PMe3"]}, "checks_against_measurements": ["On 24 measured vertical ionisation energies of transition metals' compounds (d⁰ and d¹⁰ halides and oxides, metallocenes and two carbonyls), ωB97M-V is off by a mean of 0.22 eV (2.3%), which passes the limit of 5% that was set beforehand, as do its trends. It had no case like this one, so this counts as unchecked.", "On 23 measured adiabatic ionisation energies of transition metals' compounds (small oxides, carbonyls, Cp compounds and three monofluorides), ωB97M-V is off by a mean of 0.22 eV (2.9%), which passes the limit of 5% that was set beforehand, as do its trends. It had no case like this one, so this counts as unchecked.", "On 36 measured adiabatic electron affinities of transition metals' compounds (mostly oxides and carbonyls, with only two halides), ωB97M-V is off by a mean of 0.20 eV (9.8%), which passes the limit of 12% that was set beforehand, as do its trends. It had no case like this one, so this counts as unchecked.", "On 14 measured vertical detachment energies (two thirds of them of metal halides' closed-shell anions), ωB97M-V is off by a mean of 0.13 eV (2.7%), but that is too few to judge. It gave no value for 1 more. Its mean signed error is -2.0%, and its largest is 0.22 eV. Its differences between related molecules are 17% off, and 5 of the 5 that are clearly not zero have the right sign. The other methods' mean errors are PBE0-D3(BJ) 11.1% on 14, r²SCAN-D4 15.0% on 14, B2GP-PLYP-D3(BJ) 5.4% on 14, CCSD(T) 1.2% on 14.", "On 16 measured thresholds of dissociative ionisation (of halomethanes, three hydrides and three carbonyls), ωB97M-V is off by a mean of 0.25 eV (2.1%), which passes the limit of 3% that was set beforehand, as do its trends. It had no case like this one, so this counts as unchecked.", "Vertical affinities and the other thresholds have no check of their own."], "check_of_the_search": "120 of these molecules, of up to 25 atoms, were drawn at random and calculated again from other starts, with twice the search. Of 63 main-group ones, 59 kept their ionisation energies and adiabatic affinity within 0.05 eV (about 0.5% of an ionisation energy), and in 1 a value changed by over 0.2 eV or only one search found the ion. Of 57 with a transition metal, 54 kept their ionisation energies and adiabatic affinity within 0.05 eV (about 0.5% of an ionisation energy), and in none a value changed by over 0.2 eV or only one search found the ion.", "check_in_a_second_code": "Psi4 1.11 repeated ωB97M-V's single points for 56 small molecules drawn at random, from its own first guess and with no search for the electronic state. Of 99 adiabatic ionisation energies and affinities, 88 agree within 0.02 eV (about 0.2% of an ionisation energy, or 1% of an affinity), and 9 differ by over 0.1 eV. In 8 of those Psi4's total energies are the higher, as they would be if it stopped in a higher state. The median difference is 0.3 meV. ", "doubts": ["Some of these results are doubtful; see the notes after them."], "ionisation": {"vertical_ionisation_energy": {"eV": {"ωB97M-V": 7.39, "PBE0-D3(BJ)": 7.29, "r²SCAN-D4": 7.13, "B2GP-PLYP-D3(BJ)": 7.26, "CCSD(T)": 7.35}, "agreement": "They agree on its sign, and span 0.26 eV (4% of ωB97M-V's).", "of_which_eV": {"spin–orbit": -0.02}}, "adiabatic_ionisation_energy": {"eV": {"ωB97M-V": 6.9, "PBE0-D3(BJ)": 6.78, "r²SCAN-D4": 6.66, "B2GP-PLYP-D3(BJ)": 6.76, "CCSD(T)": 6.93}, "agreement": "They agree on its sign, and span 0.27 eV (4% of ωB97M-V's).", "of_which_eV": {"zero-point": 0.02, "spin–orbit": 0.0}}, "the_ion's_relaxation_from_the_neutral's_structure_in_ωB97M-V_eV": -0.51, "the_orbital_that_is_emptied_in_ωB97M-V": {"percent_on": {"Mo 4d": 71, "Cl 3p": 26}, "rms_radius_Å": 1.6, "without_that_electron_it_is_a": "quartet"}}, "attachment": {"vertical_electron_affinity": {"eV": {"ωB97M-V": 0.6, "PBE0-D3(BJ)": 0.53, "r²SCAN-D4": 0.57, "B2GP-PLYP-D3(BJ)": 0.65, "CCSD(T)": 0.66}, "agreement": "They agree on its sign, and span 0.13 eV (22% of ωB97M-V's).", "of_which_eV": {"spin–orbit": 0.05}}, "adiabatic_electron_affinity": {"eV": {"ωB97M-V": 0.87, "PBE0-D3(BJ)": 0.83, "r²SCAN-D4": 0.9, "B2GP-PLYP-D3(BJ)": 0.81, "CCSD(T)": 0.94}, "agreement": "They agree on its sign, and span 0.13 eV (15% of ωB97M-V's).", "of_which_eV": {"zero-point": 0.03, "spin–orbit": 0.0}}, "anion's_vertical_detachment_energy": {"eV": {"ωB97M-V": 1.54, "PBE0-D3(BJ)": 1.54, "r²SCAN-D4": 1.56, "B2GP-PLYP-D3(BJ)": 1.53, "CCSD(T)": 1.62}, "agreement": "They agree on its sign, and span 0.09 eV (6% of ωB97M-V's).", "of_which_eV": {"spin–orbit": 0.0}}, "the_ion's_relaxation_from_the_neutral's_structure_in_ωB97M-V_eV": -0.3, "the_extra_electron's_orbital_in_the_relaxed_anion_in_ωB97M-V": {"percent_on": {"Mo 4d": 52, "Cl 3p": 17, "Mo 5s": 16, "beyond the free atoms' filled and partly filled shells": 9}, "rms_radius_Å": 2.0, "without_that_electron_it_is_a": "quintet"}}, "breaking": {"a_threshold_is": "The least energy that an electron has to bring, for two parts at rest in their lowest forms. An ion can appear later than that, since no barrier or rate of breaking is calculated, and attachment happens only at the molecule's resonances, which aren't calculated either. A negative threshold means that the step gives out energy. To break a bond into neutrals or an ion pair, an electron usually has to excite the molecule first, which can take several eV more than the energy given. Only the breaks that are listed were calculated, and another, such as one within a ligand or the loss of H2 or HX, may need less.", "breaks": [{"parts": [{"species": "MoCl(PMe3)", "name": "chloro(trimethylphosphine)molybdenum", "spins": {"MoCl(PMe3)": "sextet", "MoCl(PMe3)⁺": "quintet", "MoCl(PMe3)⁻": "quintet"}, "in_ωB97M-V_eV": {"adiabatic ionisation energy": 6.41, "adiabatic electron affinity": 0.48}}, {"species": "Cl", "name": "chlorine atom", "spins": {"Cl": "doublet", "Cl⁺": "triplet", "Cl⁻": "singlet"}, "in_ωB97M-V_eV": {"adiabatic ionisation energy": 12.99, "adiabatic electron affinity": 3.59}}], "thresholds": [{"bond dissociation energy at 0 K": "MoCl2(PMe3) → MoCl(PMe3) + Cl", "eV": {"ωB97M-V": 4.13, "PBE0-D3(BJ)": 4.05, "r²SCAN-D4": 4.06, "B2GP-PLYP-D3(BJ)": 4.1, "CCSD(T)": 4.0}, "agreement": "They agree on its sign, and span 0.13 eV (3% of ωB97M-V's).", "of_which_eV": {"zero-point": -0.04, "spin–orbit": -0.04}}, {"dissociative ionisation": "e⁻ + MoCl2(PMe3) → MoCl(PMe3)⁺ + Cl + 2 e⁻", "eV": {"ωB97M-V": 10.54, "PBE0-D3(BJ)": 10.45, "r²SCAN-D4": 10.49, "B2GP-PLYP-D3(BJ)": 10.49, "CCSD(T)": 10.57}, "agreement": "They agree on its sign, and span 0.12 eV (1% of ωB97M-V's).", "of_which_eV": {"zero-point": -0.03, "spin–orbit": -0.04}, "dissociation_energy_of_MoCl2(PMe3)⁺_into_these_in_ωB97M-V_eV": 3.64}, {"dissociative ionisation": "e⁻ + MoCl2(PMe3) → MoCl(PMe3) + Cl⁺ + 2 e⁻", "eV": {"ωB97M-V": 17.11, "PBE0-D3(BJ)": 17.02, "r²SCAN-D4": 17.08, "B2GP-PLYP-D3(BJ)": 16.98, "CCSD(T)": 16.9}, "agreement": "They agree on its sign, and span 0.21 eV (1% of ωB97M-V's).", "of_which_eV": {"zero-point": -0.04, "spin–orbit": -0.01}, "dissociation_energy_of_MoCl2(PMe3)⁺_into_these_in_ωB97M-V_eV": 10.21}, {"dissociative attachment": "e⁻ + MoCl2(PMe3) → MoCl(PMe3)⁻ + Cl", "eV": {"ωB97M-V": 3.65, "PBE0-D3(BJ)": 3.79, "r²SCAN-D4": 3.8, "B2GP-PLYP-D3(BJ)": 3.94, "CCSD(T)": 3.52}, "agreement": "They agree on its sign, and span 0.42 eV (12% of ωB97M-V's).", "of_which_eV": {"zero-point": -0.06, "spin–orbit": -0.04}, "dissociation_energy_of_MoCl2(PMe3)⁻_into_these_in_ωB97M-V_eV": 4.52}, {"dissociative attachment": "e⁻ + MoCl2(PMe3) → MoCl(PMe3) + Cl⁻", "eV": {"ωB97M-V": 0.54, "PBE0-D3(BJ)": 0.53, "r²SCAN-D4": 0.49, "B2GP-PLYP-D3(BJ)": 0.59, "CCSD(T)": 0.48}, "agreement": "They agree on its sign, and span 0.11 eV (20% of ωB97M-V's).", "of_which_eV": {"zero-point": -0.04, "spin–orbit": 0.0}, "dissociation_energy_of_MoCl2(PMe3)⁻_into_these_in_ωB97M-V_eV": 1.41}, {"ion pair": "e⁻ + MoCl2(PMe3) → MoCl(PMe3)⁺ + Cl⁻ + e⁻", "eV": {"ωB97M-V": 6.96, "PBE0-D3(BJ)": 6.93, "r²SCAN-D4": 6.92, "B2GP-PLYP-D3(BJ)": 6.99, "CCSD(T)": 7.04}, "agreement": "They agree on its sign, and span 0.12 eV (2% of ωB97M-V's).", "of_which_eV": {"zero-point": -0.03, "spin–orbit": 0.0}}]}, {"parts": [{"species": "MoCl2", "name": "molybdenum dichloride", "spins": {"MoCl2": "quintet", "MoCl2⁺": "quartet", "MoCl2⁻": "sextet"}, "in_ωB97M-V_eV": {"adiabatic ionisation energy": 8.69, "adiabatic electron affinity": 2.35}}, {"species": "PMe3", "name": "trimethylphosphine", "spins": {"PMe3": "singlet", "PMe3⁺": "doublet"}, "in_ωB97M-V_eV": {"adiabatic ionisation energy": 7.79}, "notes": ["No form of PMe3⁻ was found that holds its electron and lies less than 1 eV above PMe3, in ωB97X-D3(BJ) and without zero-point energy."]}], "thresholds": [{"bond dissociation energy at 0 K": "MoCl2(PMe3) → MoCl2 + PMe3", "eV": {"ωB97M-V": 1.78, "PBE0-D3(BJ)": 1.9, "r²SCAN-D4": 1.8, "B2GP-PLYP-D3(BJ)": 1.93, "CCSD(T)": 1.8}, "agreement": "They agree on its sign, and span 0.15 eV (8% of ωB97M-V's).", "of_which_eV": {"zero-point": -0.06, "spin–orbit": 0.0}}, {"dissociative ionisation": "e⁻ + MoCl2(PMe3) → MoCl2⁺ + PMe3 + 2 e⁻", "eV": {"ωB97M-V": 10.47, "PBE0-D3(BJ)": 10.54, "r²SCAN-D4": 10.32, "B2GP-PLYP-D3(BJ)": 10.49, "CCSD(T)": 10.43}, "agreement": "They agree on its sign, and span 0.22 eV (2% of ωB97M-V's).", "of_which_eV": {"zero-point": -0.05, "spin–orbit": -0.01}, "dissociation_energy_of_MoCl2(PMe3)⁺_into_these_in_ωB97M-V_eV": 3.57}, {"dissociative ionisation": "e⁻ + MoCl2(PMe3) → MoCl2 + PMe3⁺ + 2 e⁻", "eV": {"ωB97M-V": 9.57, "PBE0-D3(BJ)": 9.48, "r²SCAN-D4": 9.31, "B2GP-PLYP-D3(BJ)": 9.61, "CCSD(T)": 9.65}, "agreement": "They agree on its sign, and span 0.34 eV (4% of ωB97M-V's).", "of_which_eV": {"zero-point": -0.07, "spin–orbit": 0.0}, "dissociation_energy_of_MoCl2(PMe3)⁺_into_these_in_ωB97M-V_eV": 2.67}, {"dissociative attachment": "e⁻ + MoCl2(PMe3) → MoCl2⁻ + PMe3", "eV": {"ωB97M-V": -0.57, "PBE0-D3(BJ)": -0.48, "r²SCAN-D4": -0.54, "B2GP-PLYP-D3(BJ)": -0.43, "CCSD(T)": -0.64}, "agreement": "They agree on its sign, and span 0.21 eV (37% of ωB97M-V's).", "of_which_eV": {"zero-point": -0.07, "spin–orbit": 0.0}, "dissociation_energy_of_MoCl2(PMe3)⁻_into_these_in_ωB97M-V_eV": 0.3}, {"ion pair": "e⁻ + MoCl2(PMe3) → MoCl2⁻ + PMe3⁺ + e⁻", "eV": {"ωB97M-V": 7.22, "PBE0-D3(BJ)": 7.1, "r²SCAN-D4": 6.97, "B2GP-PLYP-D3(BJ)": 7.25, "CCSD(T)": 7.2}, "agreement": "They agree on its sign, and span 0.28 eV (4% of ωB97M-V's).", "of_which_eV": {"zero-point": -0.08, "spin–orbit": 0.0}}]}], "notes": ["In ωB97M-V the lowest dissociative ionisation here is e⁻ + MoCl2(PMe3) → MoCl2 + PMe3⁺ + 2 e⁻, at 9.57 eV. It's the lowest in the other methods too.", "In ωB97M-V the lowest dissociative attachment here is e⁻ + MoCl2(PMe3) → MoCl2⁻ + PMe3, at -0.57 eV. It's the lowest in the other methods too."]}, "structures": [{"species": "MoCl2(PMe3)", "spin": "quintet", "⟨S²⟩_in_ωB97M-V": 6.01, "spins_relaxed": ["singlet", "triplet", "quintet"], "starts_relaxed": {"by the learned potential": 90, "by DFT": 7}, "in_ωB97X-D3(BJ)": {"parts": [{"part": "Mo", "count": 1, "Hirshfeld_charge_e": 0.37, "Hirshfeld_spin": 3.49}, {"part": "Cl", "count": 1, "distances_Å": {"Mo–Cl": 2.367}, "Hirshfeld_charge_e": -0.36, "Hirshfeld_spin": 0.16}, {"part": "Cl", "count": 1, "distances_Å": {"Mo–Cl": 2.354}, "Hirshfeld_charge_e": -0.36, "Hirshfeld_spin": 0.16}, {"part": "PMe3", "count": 1, "distances_Å": {"Mo–P": 2.415}, "Hirshfeld_charge_e": 0.35, "Hirshfeld_spin": 0.18}], "angles_degrees": {"Cl–Mo–Cl": [167], "Cl–Mo–P": [91, 102]}, "zero_point_energy_eV": 3.203, "atoms_Å": "Mo 0.000 0.000 0.000; Cl -1.353 -0.698 -1.812; Cl 1.401 0.186 1.882; C 0.048 2.771 -2.195; P -0.438 2.320 -0.508; C 0.390 3.519 0.568; C -2.201 2.731 -0.421; H -0.471 2.103 -2.896; H 1.132 2.629 -2.314; H -0.208 3.819 -2.413; H 0.084 3.336 1.608; H 1.476 3.361 0.509; H 0.144 4.552 0.280; H -2.748 2.062 -1.100; H -2.566 2.564 0.603; H -2.377 3.780 -0.704"}}, {"species": "MoCl2(PMe3)⁺", "spin": "quartet", "⟨S²⟩_in_ωB97M-V": 3.77, "spins_relaxed": ["doublet", "quartet", "sextet"], "starts_relaxed": {"by the learned potential": 44, "by DFT": 5}, "in_ωB97X-D3(BJ)": {"parts": [{"part": "Mo", "count": 1, "Hirshfeld_charge_e": 0.65, "Hirshfeld_spin": 2.61}, {"part": "Cl", "count": 2, "distances_Å": {"Mo–Cl": 2.22}, "Hirshfeld_charge_e": -0.12, "Hirshfeld_spin": 0.15}, {"part": "PMe3", "count": 1, "distances_Å": {"Mo–P": 2.42}, "Hirshfeld_charge_e": 0.59, "Hirshfeld_spin": 0.1}], "angles_degrees": {"Cl–Mo–Cl": [125], "Cl–Mo–P": [95]}, "zero_point_energy_eV": 3.218, "atoms_Å": "Mo 0.000 0.000 0.000; Cl -1.297 -0.894 -1.565; Cl -0.479 0.079 2.167; C -0.363 2.758 -2.177; P -0.643 2.288 -0.458; C 0.225 3.476 0.585; C -2.406 2.456 -0.126; H -0.919 2.080 -2.840; H 0.708 2.702 -2.419; H -0.712 3.790 -2.337; H 0.034 3.246 1.643; H 1.307 3.432 0.396; H -0.136 4.492 0.363; H -2.969 1.769 -0.772; H -2.607 2.207 0.926; H -2.722 3.491 -0.325"}}, {"species": "MoCl2(PMe3)⁻", "spin": "sextet", "⟨S²⟩_in_ωB97M-V": 8.76, "spins_relaxed": ["doublet", "quartet", "sextet"], "electronic_energies_of_other_low_spins_over_this_one_eV": {"quartet": {"ωB97M-V": 0.02, "PBE0-D3(BJ)": 0.03, "r²SCAN-D4": 0.01, "B2GP-PLYP-D3(BJ)": -0.13}, "doublet": {"ωB97M-V": 0.41, "PBE0-D3(BJ)": 0.46, "r²SCAN-D4": 0.43, "B2GP-PLYP-D3(BJ)": 0.26, "note": "This is a mixture of spins (⟨S²⟩ is 1.37 in ωB97M-V), so the pure doublet's gap may differ much."}}, "starts_relaxed": {"by the learned potential": 60, "by DFT": 7}, "in_ωB97X-D3(BJ)": {"parts": [{"part": "Mo", "count": 1, "Hirshfeld_charge_e": -0.01, "Hirshfeld_spin": 4.35}, {"part": "Cl", "count": 1, "distances_Å": {"Mo–Cl": 2.596}, "Hirshfeld_charge_e": -0.49, "Hirshfeld_spin": 0.15}, {"part": "Cl", "count": 1, "distances_Å": {"Mo–Cl": 2.431}, "Hirshfeld_charge_e": -0.49, "Hirshfeld_spin": 0.14}, {"part": "PMe3", "count": 1, "distances_Å": {"Mo–P": 2.473}, "Hirshfeld_charge_e": -0.02, "Hirshfeld_spin": 0.36}], "angles_degrees": {"Cl–Mo–Cl": [104], "Cl–Mo–P": [82, 174]}, "zero_point_energy_eV": 3.176, "atoms_Å": "Mo 0.000 0.000 0.000; Cl 0.561 -1.225 2.219; Cl 1.870 1.523 -0.312; C -2.976 -1.282 1.610; P -1.992 -1.464 0.081; C -1.579 -3.244 0.131; C -3.307 -1.437 -1.197; H -3.414 -0.273 1.641; H -2.282 -1.386 2.457; H -3.780 -2.034 1.675; H -0.858 -3.387 0.949; H -2.473 -3.870 0.292; H -1.095 -3.530 -0.814; H -3.739 -0.427 -1.247; H -2.861 -1.659 -2.178; H -4.105 -2.168 -0.982"}}], "notes_on_the_results": {"doubts": ["The methods disagree on the spin of MoCl2(PMe3)⁻: the quartet is lower in B2GP-PLYP-D3(BJ), by up to 0.13 eV. The relaxed MoCl2(PMe3)⁻ is taken as the sextet in every method.", "In the reference determinant of B2GP-PLYP-D3(BJ), MoCl(PMe3)⁻ is a mixture of spins (⟨S²⟩ is 6.79, against 6.00 for a pure quintet), which makes B2GP-PLYP-D3(BJ) less sure.", "In B2GP-PLYP-D3(BJ), MoCl(PMe3)⁻ slid away from the electronic state that it started in."]}, "run_times": ["search over shapes, conformers and spins, with the learned potential OrbMol-v2, 2 runs (15 to 16 atoms): 96 s each on 4 vCPUs (AMD EPYC).", "ωB97X-D3(BJ) relaxations of a neutral species, with its vibrations, and its single points in four functionals and with spin–orbit coupling, and its ions at that structure, its Hartree–Fock orbitals and its dipole in small fields, in PySCF, 2 runs (15 to 16 atoms): 1,452 to 3,001 s each on 8 vCPUs (AMD EPYC).", "CCSD(T) in a quadruple-zeta basis, in PySCF, 12 runs (15 to 16 atoms): 1,973 to 14,695 s each on 32 vCPUs (AMD EPYC, Intel Xeon).", "search over the ions' shapes, conformers and spins, with the learned potential OrbMol-v2, 4 runs (3 to 16 atoms): 19 to 92 s each on 4 vCPUs (AMD EPYC, Intel Xeon).", "ωB97X-D3(BJ) relaxations of a cation, with its vibrations, and its single points in four functionals and with spin–orbit coupling, in PySCF, 2 runs (15 to 16 atoms): 1,473 to 1,853 s each on 8 vCPUs (AMD EPYC).", "ωB97X-D3(BJ) relaxations of an anion, with its vibrations, and its single points in four functionals and with spin–orbit coupling, in PySCF, 2 runs (15 to 16 atoms): 1,688 to 2,593 s each on 8 vCPUs (AMD EPYC).", "ωB97X-D3(BJ) relaxations of a neutral species, with its vibrations, and its single points in four functionals and with spin–orbit coupling, and its ions at that structure, its Hartree–Fock orbitals and its dipole in small fields, in PySCF, 3 runs (1 to 13 atoms): 20 to 558 s each on 4 vCPUs (AMD EPYC).", "CCSD(T) in a quadruple-zeta basis, in PySCF, 3 runs (1 atoms): 6 to 10 s each on 4 vCPUs (AMD EPYC).", "ωB97X-D3(BJ) relaxations of a cation, with its vibrations, and its single points in four functionals and with spin–orbit coupling, in PySCF, 3 runs (1 to 13 atoms): 14 to 493 s each on 4 vCPUs (AMD EPYC, Intel Xeon).", "ωB97X-D3(BJ) relaxations of an anion, with its vibrations, and its single points in four functionals and with spin–orbit coupling, in PySCF, 2 runs (1 to 3 atoms): 13 to 485 s each on 4 vCPUs (AMD EPYC, Intel Xeon).", "CCSD(T) in a quadruple-zeta basis, in PySCF, 8 runs (3 to 13 atoms): 232 to 439 s each on 8 vCPUs (AMD EPYC, Intel Xeon).", "ωB97X-D3(BJ) relaxations of an anion, in PySCF (13 atoms): 48 s on 4 vCPUs (AMD EPYC)."]}